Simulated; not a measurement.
{"formula": "VCo2Ni5", "space_group": "Fmm2", "property": "magnetic ground state among collinear orders", "method": {"name": "r²SCAN", "program": "dft", "known_error": "On metals of V to Ni other than oxides and halides in our tests, it told rightly whether a magnet has a net moment or is an antiferromagnet in 82 of 96, made strong magnets' net moments 14% too large on average, and gave moments to 13 of 22 that have no magnetic order. Its competing phases and elements may have used any of our builds. Put on one zero, their energies agreed within 0.13 meV per atom in nine of ten, but about one magnetic run in fifty ended in another state."}, "notes": ["The moments are spins alone, and a site's is that within a sphere whose radius is about 0.4 of its atom's shortest bond.", "A label such as Ni1 counts that element's sites, in the structure's order.", "Moments that are too large can reverse the polarisation's sign, as they do in iron.", "r²SCAN puts the magnetic metals Cr, Fe and Co too low in energy beside many of their compounds, so one that has been made can seem unstable, most of all where that element is among its competing phases.", "In our tests r²SCAN made most magnetic metals' net moments too large, a few by over half. A weak moment can be several times too large, and even a large one may not be real."], "caution": "Some of these results are doubtful; see the notes after them.", "structure": {"cell": {"a": 4.899, "b": 8.117, "c": 8.706}, "sites": [["V", "4a", 0, 0, 0], ["Co", "8c", 0, 0.252, 0.1599], ["Ni", "4a", 0, 0, 0.4969], ["Ni", "8b", 0.25, 0.25, 0.4087], ["Ni", "8d", 0.2485, 0, 0.2493]], "relaxed_in": "r²SCAN", "starting_structure": "a calculated one from the Alexandria database"}, "values": {"magnetic_order": "ferrimagnetic", "kind_of_order_is_decided_in_this_method": true, "net_moment_μB_per_formula_unit": 4.91, "magnetisation_T": 0.66, "site_moments_μB": {"V": -0.86, "Co": 1.96, "Ni1": 0.44, "Ni2": 0.48, "Ni3": 0.52}, "spin_polarisation_at_fermi_level_percent": -71, "list_of_orders": [{"order": "the ground state's order (spins opposed in none of the Co–Co pairs at 2.45 Å, all of the Co–V pairs at 2.47 Å, all at 3.58 Å, none of the Co–Co pairs at 4.03 Å and none at 4.35 Å)", "energy_meV_per_magnetic_atom": 0}, {"order": "spins opposed in none of the Co–Co pairs at 2.45 Å, all of the Co–V pairs at 2.47 Å, none at 3.58 Å, none of the Co–Co pairs at 4.03 Å and all at 4.35 Å (0.2 μB on V)", "energy_meV_per_magnetic_atom": 33}, {"order": "spins opposed in none of the Co–Co pairs at 2.45 Å, all at 4.03 Å and none at 4.35 Å (no moment on V)", "energy_meV_per_magnetic_atom": 47}, {"order": "spins opposed in all of the Co–Co pairs at 2.45 Å, all of the Co–V pairs at 2.47 Å, all at 3.58 Å, none of the Co–Co pairs at 4.03 Å and none at 4.35 Å (0.5 μB on V)", "energy_meV_per_magnetic_atom": 91}]}, "ground_state": {"method": "r²SCAN", "program": "dft", "energy_above_hull_meV_per_atom": 90}, "notes_on_the_results": {"notes": ["By their coarse meshes of k-points, the list's energies can be several meV off.", "The polarisation is averaged over about 0.1 eV, and is negative since it favours the minority spin.", "Spins are parallel out to 2.45 Å, and opposed in all of the Co–V pairs at 2.47 Å and in none of the Co–Ni3 pairs at 2.49 Å. That leaves out the Ni atoms with smaller moments.", "This is the lowest state found from 12 collinear starts. The list's distances and energies, per magnetic atom, are from rougher runs with fewer k-points, on the structure relaxed from parallel spins. Some spins of a parallel start turned over by themselves, so there is no relaxed parallel state to compare with. The list leaves out further states, from +64 up. The atoms that count as magnetic here are all of the V, all of the Co and 2/5 of the Ni."]}}